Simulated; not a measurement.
{"formula": "Ba3BiSc2O9", "space_group": "P-3m1", "property": "magnetic ground state among collinear orders", "method": {"name": "r²SCAN", "program": "dft", "known_error": "On oxides and halides that come out as metals without a U in our tests, it told rightly whether a magnet has a net moment or is an antiferromagnet in 25 of 44, and gave moments to 32 of 38 that have no magnetic order. Its competing phases and elements may have used any of our builds. Put on one zero, their energies agreed within 0.13 meV per atom in nine of ten, but about one magnetic run in fifty ended in another state."}, "notes": ["The moments are spins alone, and a site's is that within a sphere whose radius is about 0.4 of its atom's shortest bond.", "A label such as O1 counts that element's sites, in the structure's order.", "The values with spin–orbit coupling rest on a further run, with no atom moved and the spins started along c. All the others leave it out.", "r²SCAN can give a metal moments that are too large, or that the real one lacks, and can choose the wrong order."], "caution": "Some of these results are doubtful; see the notes after them.", "values": {"magnetic_order": "ferromagnetic", "kind_of_order_is_decided_in_this_method": false, "net_moment_μB_per_formula_unit": 1.0, "magnetisation_T": 0.053, "site_moments_μB": {"O1": 0.25, "O2": 0.04}, "spin_polarisation_at_fermi_level_percent": -99, "whole_band_gap_of_the_insulating_spin_eV": 3.12, "with_spin_orbit": {"sizes_of_spin_moments_μB": {"O": {"from": 0.04, "to": 0.25}}, "net_spin_moment_μB_per_formula_unit": 1.0}, "without_it_on_the_same_k_points": {"sizes_of_spin_moments_μB": {"O": {"from": 0.04, "to": 0.25}}, "net_spin_moment_μB_per_formula_unit": 1.0}, "list_of_orders": [{"order": "parallel spins", "energy_meV_per_magnetic_atom": 0}, {"order": "spins opposed in all of the O1–O1 pairs at 7.28 Å", "energy_meV_per_magnetic_atom": 4.1}, {"order": "no moments", "energy_meV_per_magnetic_atom": 25}]}, "structure": {"cell": {"a": 5.917, "c": 7.278}, "sites": [["Ba", "1a", 0, 0, 0], ["Ba", "2d", "1/3", "2/3", 0.3289], ["Bi", "1b", 0, 0, 0.5], ["Sc", "2d", "1/3", "2/3", 0.8353], ["O", "3e", 0.5, 0, 0], ["O", "6i", 0.1661, 0.8339, 0.6662]], "relaxed_in": "r²SCAN", "starting_structure": "a calculated one from the Alexandria database"}, "ground_state": {"method": "r²SCAN", "program": "dft", "energy_above_hull_meV_per_atom": 35}, "notes_on_the_results": {"notes": ["By their coarse meshes of k-points, the list's energies can be several meV off.", "The polarisation is averaged over about 0.1 eV, and is negative since it favours the minority spin.", "The magnetic order is undecided, since the lowest states are too close to rank with confidence. One of them has opposed spins and no net moment, and the values are for another.", "This is the lowest state found from seven collinear starts. The list's distances and energies, per magnetic atom, are from rougher runs with fewer k-points, on the structure relaxed from parallel spins. With the full k-points, and relaxed only where that promised a gain, the best other state lies 0.8 meV per magnetic atom higher. The atoms that count as magnetic here are 1/3 of the O.", "The ground state's Fermi level lies about 0.3 eV below a gap of about 2.7 eV, with 1 hole between them for every 15 atoms. It is a half-metal, with its gap in the majority spin. The crystal's carriers and moments are those of holes in its anions' p bands. A functional without exact exchange spreads such holes too far, and so can a hybrid on the same symmetric structure. A real crystal would probably trap them, on single anions or in bonds between two, and not be a magnetic metal."]}}